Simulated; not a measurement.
{"material": "amorphous Y₀.₈Zr₀.₂O₀.₉₇N₀.₄₂ on GaN", "family": "amorphous insulators on GaN and silicon carbide", "design": {"channel": "GaN", "host": "Y", "guest": "Zr", "share": 0.2, "nitrogen": 0.3}, "what": "one cell of amorphous Y₀.₈Zr₀.₂O₀.₉₇N₀.₄₂", "formula": "Y33Zr8N17O40", "method": "Quenched from the melt with the learned potential PET-MAD, which also gave the vibrations, and relaxed with its cell in r²SCAN (our DFT code). The gap with vibrations is from one snapshot, so its difference from the gap at rest is noisy. A gap is at Γ. It passes over one filled level for every 20 anions, and up to as many empty ones that are spread over fewer than ten atoms. The optical permittivity is from r²SCAN in VASP.", "check_against_measurements": {"summary": "Barriers for holes were compared with 18 photoemission values from three groups, mostly of simple oxides on GaN. A change of insulator within one group's values was 0.63 eV off, against 1.03 eV for predicting no change, but among the metal oxides alone it was hardly better than predicting no change. Barriers for electrons failed the same check (1.6 eV off, no better than no change), and oxynitrides, the interface's own dipole and the other properties are unchecked.", "properties": {"barrier for holes": {"bar": "missed, with an error in a change of 0.63 eV, where 0.5 was allowed and predicting no change gives 1.03", "least_change_taken_as_resolved": "0.65 eV"}}, "failed": {"barrier for electrons": "an error in a change of 1.63 eV, against a bar of 0.50 and 1.60 for predicting no change"}}, "known_limit": "Against 12 measured cases on GaN and SiC, ten of this method's conduction edges were within about 0.8 eV, as often high as low. MgO's was about 3 eV too low, and that of an oxide of Al and Ti 1.5 eV too high. So a change in the barrier for electrons between insulators was no better than predicting none.", "caveats": ["By our own rule, a cell is partly crystallised if its cations' strongest Bragg peak is over half a perfect crystal's. Glassy ones have 0.15 to 0.4 of it, and some lie between.", "The hybrid's gaps of these glasses can miss those of real films by about 2 eV either way. Silica's is 9.9 eV against a measured 8.9 (Afanas'ev and Stesmans, 2000), and MgO's barriers on GaN are 2.3 eV for holes and 0.1 for electrons, against a measured 1.2 and 2.8 (Supardan and colleagues, 2019)."], "quench_ps": 13.8, "partly_crystallised": false, "density_g_cm3": 4.878, "optical_permittivity_zz": 4.486, "gap_ev": {"r2scan": 2.685, "hse06": 3.405, "dielectric_dependent_pbe0": 3.931, "dielectric_dependent_pbe0_with_vibrations": 3.833}, "cations": {"Y": {"anions_around": 5.939, "median_bond_angstrom": 2.307}, "Zr": {"anions_around": 5.25, "median_bond_angstrom": 2.095}}, "largest_force_left_ev_angstrom": 0.023, "structure_from_learned_potential": {"lattice_angstrom": [[11.608, 0.0, 0.0], [0.0, 11.608, 0.0], [0.0, 0.0, 11.608]], "sites_fractional": [["O", 0.5378, 0.3029, 0.4341], ["Y", 0.8091, 0.2339, 0.4887], ["Y", 0.0458, 0.9763, 0.0987], ["N", 0.5774, 0.9596, 0.2969], ["Y", 0.033, 0.6499, 0.0358], ["Y", 0.4763, 0.7348, 0.6826], ["O", 0.2751, 0.2688, 0.0209], ["O", 0.7516, 0.4934, 0.1823], ["Y", 0.4279, 0.9702, 0.813], ["O", 0.0903, 0.6869, 0.8313], ["O", 0.0136, 0.9924, 0.9186], ["O", 0.6152, 0.4015, 0.6616], ["N", 0.3557, 0.9042, 0.5697], ["N", 0.3114, 0.1549, 0.3404], ["Zr", 0.8188, 0.4091, 0.0355], ["Y", 0.0075, 0.6172, 0.6489], ["O", 0.5131, 0.0282, 0.9727], ["O", 0.9056, 0.0986, 0.3742], ["O", 0.7465, 0.4036, 0.4148], ["Y", 0.6291, 0.3594, 0.255], ["Zr", 0.2916, 0.4833, 0.6212], ["Y", 0.5403, 0.9082, 0.4927], ["N", 0.2393, 0.7372, 0.3733], ["N", 0.3398, 0.446, 0.7831], ["O", 0.5625, 0.9113, 0.7], ["Zr", 0.3003, 0.1531, 0.1593], ["O", 0.9986, 0.5899, 0.2174], ["O", 0.121, 0.233, 0.786], ["O", 0.8566, 0.5372, 0.7236], ["Y", 0.6001, 0.4907, 0.5033], ["N", 0.4059, 0.7311, 0.1762], ["Y", 0.9567, 0.1484, 0.8243], ["O", 0.1957, 0.5476, 0.0229], ["Y", 0.9956, 0.8525, 0.7845], ["N", 0.8883, 0.8477, 0.3735], ["O", 0.2279, 0.3838, 0.2377], ["O", 0.5402, 0.2682, 0.8414], ["Y", 0.1066, 0.2094, 0.3429], ["Y", 0.6427, 0.1682, 0.957], ["O", 0.8276, 0.2678, 0.9065], ["Zr", 0.7889, 0.8953, 0.0033], ["Y", 0.0815, 0.2926, 0.6058], ["Y", 0.982, 0.9722, 0.5151], ["O", 0.9497, 0.3367, 0.1871], ["Y", 0.9052, 0.4709, 0.3286], ["Y", 0.2986, 0.2661, 0.8369], ["O", 0.2761, 0.3074, 0.5436], ["Y", 0.3028, 0.0911, 0.5367], ["O", 0.7314, 0.947, 0.5051], ["O", 0.3794, 0.7945, 0.8434], ["Y", 0.034, 0.7251, 0.3365], ["Zr", 0.5239, 0.1285, 0.3355], ["O", 0.3284, 0.9811, 0.1399], ["N", 0.8455, 0.9894, 0.1454], ["N", 0.8263, 0.7939, 0.7003], ["N", 0.7053, 0.4983, 0.9401], ["Y", 0.4369, 0.658, 0.366], ["Y", 0.7813, 0.3725, 0.7532], ["O", 0.117, 0.4742, 0.6182], ["Y", 0.7406, 0.9775, 0.6975], ["N", 0.0641, 0.8125, 0.5875], ["O", 0.7174, 0.2659, 0.1057], ["Y", 0.5121, 0.8955, 0.1155], ["O", 0.4085, 0.5046, 0.4888], ["Y", 0.5333, 0.2292, 0.6394], ["O", 0.9729, 0.4698, 0.9918], ["Y", 0.7871, 0.7478, 0.5144], ["Y", 0.7607, 0.6608, 0.8288], ["Zr", 0.268, 0.8287, 0.2217], ["Y", 0.1136, 0.3674, 0.085], ["Y", 0.2724, 0.6349, 0.8577], ["Y", 0.8577, 0.1773, 0.197], ["N", 0.2948, 0.6573, 0.6545], ["O", 0.703, 0.1665, 0.6408], ["N", 0.1126, 0.8027, 0.1514], ["Zr", 0.2337, 0.784, 0.5479], ["Y", 0.5292, 0.4643, 0.8436], ["O", 0.4948, 0.0933, 0.5043], ["N", 0.4954, 0.5019, 0.263], ["Y", 0.6123, 0.6066, 0.0915], ["N", 0.5847, 0.7043, 0.4916], ["N", 0.6571, 0.7892, 0.0366], ["O", 0.9829, 0.3244, 0.435], ["O", 0.5917, 0.6211, 0.7585], ["Y", 0.3644, 0.3538, 0.3703], ["O", 0.4777, 0.2309, 0.1976], ["O", 0.4562, 0.5519, 0.9934], ["O", 0.7029, 0.1693, 0.3229], ["O", 0.9247, 0.6139, 0.4654], ["Zr", 0.7749, 0.9647, 0.3208], ["O", 0.3734, 0.132, 0.7201], ["O", 0.1135, 0.1123, 0.5103], ["Y", 0.3447, 0.5355, 0.1359], ["O", 0.9325, 0.021, 0.6886], ["O", 0.9058, 0.2709, 0.6616], ["N", 0.1138, 0.1454, 0.1638], ["O", 0.7542, 0.0251, 0.8863], ["O", 0.897, 0.7693, 0.9496]]}, "structure_after_r2scan": {"lattice_angstrom": [[11.532, 0.066, -0.23], [0.066, 11.872, -0.047], [-0.23, -0.047, 11.298]], "sites_fractional": [["O", 0.5397, 0.3021, 0.4533], ["Y", 0.7992, 0.2444, 0.5004], ["Y", 0.0488, 0.9791, 0.1088], ["N", 0.5776, 0.977, 0.287], ["Y", 0.0356, 0.6438, 0.0275], ["Y", 0.4786, 0.7314, 0.6766], ["O", 0.2803, 0.2782, 0.0255], ["O", 0.7409, 0.5036, 0.193], ["Y", 0.4283, 0.9626, 0.799], ["O", 0.0994, 0.6895, 0.8388], ["O", 0.0143, 0.9895, 0.9257], ["O", 0.6501, 0.3808, 0.6788], ["N", 0.3567, 0.9024, 0.5797], ["N", 0.3192, 0.1539, 0.3421], ["Zr", 0.8101, 0.4182, 0.0513], ["Y", 0.0177, 0.625, 0.6528], ["O", 0.5048, 0.0369, 0.9653], ["O", 0.8872, 0.0959, 0.387], ["O", 0.7424, 0.4199, 0.4289], ["Y", 0.6273, 0.3686, 0.2651], ["Zr", 0.2847, 0.4823, 0.618], ["Y", 0.5347, 0.9008, 0.4737], ["N", 0.2419, 0.7439, 0.3677], ["N", 0.3462, 0.4312, 0.7747], ["O", 0.568, 0.8966, 0.7001], ["Zr", 0.2893, 0.1511, 0.1622], ["O", 0.9891, 0.5865, 0.2099], ["O", 0.124, 0.2262, 0.7985], ["O", 0.8637, 0.5547, 0.7231], ["Y", 0.6061, 0.5008, 0.5377], ["N", 0.4255, 0.7443, 0.1756], ["Y", 0.955, 0.1433, 0.8302], ["O", 0.1987, 0.529, 0.0252], ["Y", 0.9992, 0.8533, 0.7881], ["N", 0.8939, 0.8515, 0.3662], ["O", 0.2193, 0.3714, 0.2394], ["O", 0.5304, 0.2661, 0.8504], ["Y", 0.1206, 0.237, 0.3512], ["Y", 0.647, 0.1659, 0.9592], ["O", 0.8334, 0.2631, 0.9232], ["Zr", 0.7913, 0.8954, 0.004], ["Y", 0.08, 0.2913, 0.6169], ["Y", 0.9908, 0.9784, 0.5142], ["O", 0.9415, 0.3469, 0.1879], ["Y", 0.9013, 0.4778, 0.338], ["Y", 0.3125, 0.258, 0.8385], ["O", 0.2458, 0.3256, 0.5129], ["Y", 0.3057, 0.0808, 0.5328], ["O", 0.721, 0.9292, 0.496], ["O", 0.391, 0.7896, 0.8455], ["Y", 0.0343, 0.7259, 0.3236], ["Zr", 0.5235, 0.1371, 0.3377], ["O", 0.3033, 0.9805, 0.1361], ["N", 0.844, 0.0027, 0.1436], ["N", 0.8309, 0.7929, 0.6943], ["N", 0.7064, 0.5085, 0.9381], ["Y", 0.4297, 0.6452, 0.3541], ["Y", 0.8189, 0.3932, 0.7792], ["O", 0.1092, 0.4705, 0.6387], ["Y", 0.7412, 0.9707, 0.6899], ["N", 0.0728, 0.8203, 0.5937], ["O", 0.7098, 0.279, 0.1095], ["Y", 0.5115, 0.9039, 0.108], ["O", 0.4142, 0.5026, 0.4954], ["Y", 0.5428, 0.2239, 0.6416], ["O", 0.96, 0.4635, 0.9745], ["Y", 0.7887, 0.7494, 0.5043], ["Y", 0.7591, 0.669, 0.8244], ["Zr", 0.2709, 0.8209, 0.2071], ["Y", 0.0973, 0.363, 0.0767], ["Y", 0.2856, 0.6336, 0.8676], ["Y", 0.8574, 0.185, 0.206], ["N", 0.2902, 0.6524, 0.6566], ["O", 0.7044, 0.1467, 0.6347], ["N", 0.1065, 0.7973, 0.1413], ["Zr", 0.2355, 0.7839, 0.5483], ["Y", 0.5414, 0.4556, 0.8362], ["O", 0.4977, 0.0846, 0.5041], ["N", 0.4812, 0.4953, 0.2479], ["Y", 0.5913, 0.6196, 0.0969], ["N", 0.5795, 0.7037, 0.4823], ["N", 0.6578, 0.797, 0.0379], ["O", 0.9724, 0.3223, 0.4383], ["O", 0.595, 0.5991, 0.7229], ["Y", 0.3704, 0.3573, 0.3705], ["O", 0.4645, 0.2531, 0.2036], ["O", 0.4518, 0.5499, 0.9788], ["O", 0.6974, 0.1895, 0.3244], ["O", 0.9344, 0.6209, 0.4634], ["Zr", 0.776, 0.9691, 0.3186], ["O", 0.3754, 0.1312, 0.7115], ["O", 0.1167, 0.1188, 0.5109], ["Y", 0.3559, 0.4439, 0.1], ["O", 0.9343, 0.0179, 0.689], ["O", 0.9057, 0.2696, 0.6735], ["N", 0.1061, 0.156, 0.1663], ["O", 0.7512, 0.0205, 0.884], ["O", 0.8948, 0.7669, 0.946]]}, "run_times": ["r²SCAN and HSE06 on the channel's crystal in our DFT code (4 atoms): 11 s on 16 vCPUs (Intel Xeon).", "melt, quench and vibrations of the glass with PET-MAD, 6 runs (98 atoms): 1,436 to 1,898 s each on 4 vCPUs (AMD EPYC).", "r²SCAN relaxation of the glass in our DFT code, 6 runs (98 atoms): 156 to 462 s each on 16 vCPUs (AMD EPYC, Intel Xeon).", "levels of the glass in our DFT code, once with HSE06 and twice with dielectric-dependent PBE0, 6 runs (98 atoms): 207 to 1,014 s each on 16 vCPUs (AMD EPYC).", "melt and quench of the insulator on the channel with PET-MAD, 10 runs (283 atoms): 673 to 2,018 s each on 16 vCPUs (AMD EPYC, Intel Xeon).", "r²SCAN relaxation of the stack in our DFT code, 10 runs (373 atoms): 338 to 889 s each on 16 vCPUs (AMD EPYC, Intel Xeon)."]}